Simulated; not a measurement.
{"property": "formation energy and charge levels of a defect in a 2D semiconductor or insulator", "host": "monolayer HfS₂ (1T)", "formula": "HfS2", "defect": "an adatom of vanadium (V)", "symbol": "V_ad", "series": ["Adatoms on monolayer HfS₂, with what is put in changing", "Monolayers with V as an adatom, with the host changing"], "method": "Plane-wave PAW DFT in our DFT code, on a free-standing monolayer that repeats only in its plane, with no symmetry and no vibrations. r²SCAN+rVV10 made 100 rough relaxations in a cell of 36 sites at one k-point, from different sites, remade bonds, random moves and net spins, and from the lowest neutral shapes among 120 relaxations in a learned potential. The search had no starts from the learned potential PET-MAD. In 3,051 other cases its starts gave a neutral form over 0.1 eV (4% of a typical gap) below the other first starts' in 1.0%, and such a form of another defect in 2.4%. That test covered only neutral states. r²SCAN+rVV10 relaxed the lowest few at each charge in the main cell of 108 sites at Γ, and HSE06, which has no dispersion here, relaxed the lowest few of those, and each charge's shape at the next. r²SCAN+rVV10 also tried HSE06's lowest. rev-vdW-DF2 relaxed only r²SCAN+rVV10's lowest, or failing that HSE06's. Each of these three functionals has its own lattice, which is held. Forces were brought under 0.025 eV/Å. The charges from −2 to +2 were tried. The screened hybrid is a single point on HSE06's structure. It is r²SCAN with a share of exact exchange that follows the sheet's calculated screening, from 10% at short range to 100% at long range. Spin–orbit coupling is only in the values that name it, which are single points with any moment along the normal. Each listed charge's lowest state in the main cell was tested by our DFT code's search for lower electronic states. A charged cell is corrected to a lone defect by our own form of the dielectric-slab correction (after Komsa and others, Phys. Rev. X 4, 031044), with r²SCAN+rVV10's static polarisabilities and the far atoms' potentials.", "lab_check_and_known_error": "This kind missed its lab check for levels, sites and ionisation energies, and passed it for the type of doping. The levels were measured by tunnelling in Mo and W dichalcogenides on substrates, while these sheets are free, and are themselves uncertain by 0.1 to 0.35 eV. With spin–orbit shifts added, HSE06's one-electron levels missed 21 measured depths by 0.30 eV on average (14% of the gap, against a mark of 10%), mostly by being shallower, and ordered 87% of clearly different pairs rightly. Its charge transition levels missed 12 by 0.29 eV (15%), the screened hybrid's by 0.27 (14%), and both ordered only 55% rightly. HSE06 had the measured type of doping in 24 of 26 cases, and the site, shape or spin in 10 of 14, some of them measured on thicker crystals, and two hosts' ionisation energies missed by 3% on average. Before doubtful measurements were set aside those were 25 of 29, 10 of 15 and, for three hosts, 6%. No formation energy was checked against a measurement. In r²SCAN+rVV10, and mostly in Mo and W dichalcogenides, a cell about twice as large moved formation energies and levels by 0.02 eV on average (under 1% of the mean energy or gap), though a shallow carrier's can move by 0.2. In that functional VASP repeated 49 formation energies to 0.02 eV on average (0.7% of their mean size), and 99 levels to under 0.01 eV (0.3% of the gap). In 59 cases from across this kind, a search with three times the starts found an HSE06 state that was over 0.1 eV lower (4% of a typical gap) at 10 of 195 charges, by up to 0.85 eV, though at none in a Mo or W dichalcogenide.", "definitions": "A defect counts as named while its guests stay near their sites and no other atom leaves its own by most of a bond. Other defects of the same atoms, such as swaps, weren't searched in full. Charge transition levels are thermodynamic, between the lowest shapes and spins found at each charge, and include the weakly screened energy of charging a sheet in vacuum. Of the band gaps, only the screened hybrid's and G₀W₀'s have that energy too, so a level just beyond another method's edge (a negative depth) can be inside a free sheet's gap. The screened hybrid's depths can be a few tenths of an eV too large, as its gap is mostly wider than G₀W₀'s and lacks spin–orbit coupling. A substrate or a dielectric would narrow the gap, and make donors and acceptors shallower. A carrier spreads over the cell if its mean weight on the outer half of the atoms is over 60% of that on all. A charge that is only such a carrier isn't counted, and a method that doesn't hold a charge has no value for its levels. A defect that is positive at mid-gap acts as a donor, and one that is negative as an acceptor, while a neutral one may still be a deep trap. There two charges are given where a level lies within 0.1 eV, and a neutral defect's spread carrier counts as given up. The screening length is 2π times the in-plane polarisability. One-electron levels are Kohn–Sham eigenvalues above that method's valence band, aligned by the far atoms with no charge correction. They're among the ten bands on either side of the last filled one, less those that spread over the cell. Without spin or spin–orbit coupling each holds two electrons. HSE06's solid reservoirs have r²SCAN+rVV10's cells, which are scaled to its own minimum unless they hold layers, chains or molecules. In a limit that is rich in one of the host's elements, the monolayer sets the other's, and no further compound is considered. A method in which the monolayer is unstable against its elements has no such limits. Heights count from the bent sheet, and nearest atoms are in Å from the defect's middle, with z along the normal. Moments are Hirshfeld's. A small v is a vacancy.", "notes": ["HSE06 suits metals poorly, so its formation energies that rest on metallic vanadium are less sure, though the levels don't rest on that. In HSE06, r²SCAN+rVV10 and rev-vdW-DF2 that metal has a cohesion of about 3.5, 4.9 and 5.6 eV an atom.", "V_ad(0) is counted, in r²SCAN+rVV10 and the runs that start from it, with a net spin of 5 μB.", "V_ad(0) has another spin within 0.05 eV in HSE06, so its spin is undecided.", "V_ad(-1) has opposed moments in HSE06, which favours them, so it may be a broken-symmetry stand-in for the true spin state. Its largest moment is 1.9 μB there, and 0.0 in r²SCAN+rVV10, where a search found a state only 9 meV lower, probably with moments.", "V_ad(-2) has opposed moments in HSE06, which favours them, so it may be a broken-symmetry stand-in for the true spin state. Its largest moment is 2.5 μB there, and 2.1 in r²SCAN+rVV10.", "In HSE06 the charge -1 is stable over less than 0.15 eV, which is within the method's error.", "In the screened hybrid the charge -2 is stable over less than 0.15 eV, which is within the method's error."], "host_values": {"lattice_constants_Å": {"HSE06": [3.649], "r²SCAN+rVV10": [3.633], "rev-vdW-DF2": [3.629]}, "bonds_in_HSE06_Å": {"Hf–S": [2.55]}, "band_gap_eV": {"HSE06": 2.18, "screened hybrid": 3.05, "r²SCAN+rVV10": 1.63, "rev-vdW-DF2": 1.22, "r²SCAN+rVV10 with spin–orbit coupling": 1.56, "G₀W₀ from r²SCAN, on HSE06's structure": 3.04}, "valence_band_from_the_vacuum_eV": {"HSE06": -7.06, "screened hybrid": -7.5, "r²SCAN+rVV10": -6.71, "rev-vdW-DF2": -6.52, "r²SCAN+rVV10 with spin–orbit coupling": -6.64}, "static_screening_length_in_r²SCAN+rVV10_Å": 101.8, "carriers_trapped_by_the_perfect_sheet": {"about": "In the same cells and methods, the sheet with no defect was searched for a pair of holes or of electrons that traps itself, from joined atoms and broken bonds, and in HSE06 for a single carrier, from a few distortions. A positive depth means that they are lower trapped than in the band, and a negative one that the state is metastable. No barrier to trapping was calculated, and none of this was checked against a measurement.", "states": [{"carriers": "two holes", "structure_in_HSE06": "Of the host's atoms, these have drawn together: S–S from 3.65 to 2.09 Å. Of the host's atoms, these have drawn apart: Hf–S from 2.55 to 3.66 Å (×2). The sheet bends by 0.2 Å across the cell.", "transition": "(+2/0)", "above_the_valence_band_eV": {"HSE06": -0.27, "screened hybrid": 0.06, "r²SCAN+rVV10": -0.7}}]}, "formation_energy_eV_per_formula_unit": {"HSE06": -5.32, "r²SCAN+rVV10": -5.21, "rev-vdW-DF2": -4.72}}, "formation_energy_when_neutral_eV": {"caution": "Some of these results are doubtful; see the notes after them.", "from non-magnetic bcc V": {"HSE06": 0.85, "r²SCAN+rVV10": 1.5, "rev-vdW-DF2": 1.79}, "notes_on_the_results": {"caution": ["At the charge 0, r²SCAN+rVV10 has another shape or spin than HSE06, and rev-vdW-DF2 starts from that."]}}, "energy_released_as_the_free_neutral_atom_joins_the_sheet_eV": {"HSE06": 2.67, "r²SCAN+rVV10": 3.41, "rev-vdW-DF2": 3.78}, "charge_with_the_Fermi_level_at_mid_gap": {"HSE06": "+2", "screened hybrid": "+2", "r²SCAN+rVV10": "+2 or +1", "rev-vdW-DF2": "+1"}, "charges_stable_within_the_gap": {"HSE06": [2, 1, 0, -1], "screened hybrid": [2, 1, 0, -1, -2]}, "charge_transition_levels": [{"transition": "(+2/+1)", "from_the_vacuum_eV": {"HSE06": -5.68, "screened hybrid": -5.72, "r²SCAN+rVV10": -5.83, "rev-vdW-DF2": -6.04, "r²SCAN+rVV10 with spin–orbit coupling": -5.82}, "above_the_valence_band_eV": {"HSE06": 1.38, "screened hybrid": 1.78, "r²SCAN+rVV10": 0.88, "rev-vdW-DF2": 0.48, "r²SCAN+rVV10 with spin–orbit coupling": 0.82}, "below_the_conduction_band_eV": {"HSE06": 0.8, "screened hybrid": 1.28, "r²SCAN+rVV10": 0.74, "rev-vdW-DF2": 0.74, "r²SCAN+rVV10 with spin–orbit coupling": 0.75}}, {"transition": "(+1/0)", "caution": "Some of these results are doubtful; see the notes after them.", "from_the_vacuum_eV": {"HSE06": -5.24, "screened hybrid": -5.26, "r²SCAN+rVV10": -5.4, "rev-vdW-DF2": -5.58, "r²SCAN+rVV10 with spin–orbit coupling": -5.4}, "above_the_valence_band_eV": {"HSE06": 1.82, "screened hybrid": 2.24, "r²SCAN+rVV10": 1.31, "rev-vdW-DF2": 0.94, "r²SCAN+rVV10 with spin–orbit coupling": 1.25}, "below_the_conduction_band_eV": {"HSE06": 0.37, "screened hybrid": 0.82, "r²SCAN+rVV10": 0.32, "rev-vdW-DF2": 0.28, "r²SCAN+rVV10 with spin–orbit coupling": 0.32}, "notes_on_the_results": {"caution": ["At the charge 0, r²SCAN+rVV10 has another shape or spin than HSE06, and rev-vdW-DF2 starts from that."]}}, {"transition": "(0/-1)", "caution": "Some of these results are doubtful; see the notes after them.", "from_the_vacuum_eV": {"HSE06": -4.95, "screened hybrid": -4.99, "r²SCAN+rVV10": -5.12, "rev-vdW-DF2": -5.72, "r²SCAN+rVV10 with spin–orbit coupling": -5.11}, "above_the_valence_band_eV": {"HSE06": 2.11, "screened hybrid": 2.51, "r²SCAN+rVV10": 1.59, "rev-vdW-DF2": 0.8, "r²SCAN+rVV10 with spin–orbit coupling": 1.53}, "below_the_conduction_band_eV": {"HSE06": 0.07, "screened hybrid": 0.55, "r²SCAN+rVV10": 0.04, "rev-vdW-DF2": 0.42, "r²SCAN+rVV10 with spin–orbit coupling": 0.03}, "notes_on_the_results": {"caution": ["At the charge 0, r²SCAN+rVV10 has another shape or spin than HSE06, and rev-vdW-DF2 starts from that."]}}, {"transition": "(-1/-2)", "caution": "Some of these results are doubtful; see the notes after them.", "from_the_vacuum_eV": {"HSE06": -4.44, "screened hybrid": -4.44, "r²SCAN+rVV10": -4.56, "r²SCAN+rVV10 with spin–orbit coupling": -4.55}, "above_the_valence_band_eV": {"HSE06": 2.61, "screened hybrid": 3.05, "r²SCAN+rVV10": 2.15, "r²SCAN+rVV10 with spin–orbit coupling": 2.09}, "below_the_conduction_band_eV": {"HSE06": -0.43, "screened hybrid": 0.0, "r²SCAN+rVV10": -0.53, "r²SCAN+rVV10 with spin–orbit coupling": -0.53}, "notes_on_the_results": {"caution": ["The defect overlaps its images, so this value depends on the cell's size. In r²SCAN+rVV10 it moves by +0.12 eV from Γ to the zone's boundary."]}}], "agreement_of_the_methods": "HSE06, r²SCAN+rVV10 and rev-vdW-DF2 agree on the sign of the formation energy from the elements, and span 0.94 eV, or 53% of the largest. HSE06, screened hybrid, r²SCAN+rVV10 and rev-vdW-DF2 disagree on its charge at mid-gap, though a level lies close to there. From the vacuum, the 4 functionals' (+2/+1) levels span 0.36 eV, or 16% of HSE06's gap. From the vacuum, the 4 functionals' (+1/0) levels span 0.34 eV, or 16% of HSE06's gap. From the vacuum, the 4 functionals' (0/-1) levels span 0.77 eV, or 35% of HSE06's gap. From the vacuum, the 3 functionals' (-1/-2) levels span 0.12 eV, or 5% of HSE06's gap.", "states": [{"charge": 2, "method": "HSE06", "net_spin_μB": 3, "structure": "One V lies 1.23 Å beyond the sheet's outer plane of atoms, in line with a site of S on the sheet's far side along the normal, with 3 S at 2.38 Å and 3 Hf at 3.55 Å. The sheet bends by 0.2 Å across the cell.", "largest_moments_μB": ["V 2.76", "S 0.05", "S 0.05", "S 0.05"], "Bader_charges_e": ["V +1.35"], "one_electron_levels_in_the_gap_eV": {"HSE06": [], "r²SCAN+rVV10 with spin–orbit coupling": ["0.01 (×2): filled"]}, "charge_correction_eV": 2.19, "nearest_atoms": ["V 0.00 0.00 2.53", "S 0.00 -2.05 1.32", "S -1.77 1.03 1.32", "S 1.77 1.03 1.32", "Hf -1.88 -1.08 -0.27", "Hf 1.88 -1.08 -0.27", "Hf 0.00 2.18 -0.27"], "next_states_found": [{"higher_by_eV": {"HSE06": 0.0}, "net_spin_μB": 3, "structure": "One V lies 1.28 Å beyond the sheet's outer plane of atoms, in line with a site of Hf along the normal, with 3 S at 2.38 Å and 1 Hf at 3.07 Å. The sheet bends by 0.2 Å across the cell."}]}, {"charge": 1, "method": "HSE06", "net_spin_μB": 4, "structure": "One V lies 1.01 Å beyond the sheet's outer plane of atoms, in line with a site of S on the sheet's far side along the normal, with 3 S at 2.37 (×2) and 2.39 Å and 3 Hf at 3.18 and 3.33 (×2) Å.", "largest_moments_μB": ["V 3.06", "Hf 0.17", "S 0.10", "S 0.10", "S 0.08", "Hf 0.07", "Hf 0.06"], "Bader_charges_e": ["V +1.11"], "one_electron_levels_in_the_gap_eV": {"HSE06": ["0.11: up, filled, 64% on V, 32% on S, 5% on Hf", "0.27: up, filled, 64% on V, 30% on S, 6% on Hf", "0.89: up, filled, 50% on V, 32% on S, 18% on Hf", "0.95: up, filled, 64% on V, 27% on S, 9% on Hf"], "r²SCAN+rVV10 with spin–orbit coupling": ["0.23: filled", "0.37: filled", "0.73: filled", "1.11: filled"]}, "charge_correction_eV": 0.58, "nearest_atoms": ["V 0.00 0.00 2.42", "S -1.91 0.99 1.45", "S 1.92 0.98 1.45", "S 0.01 -2.18 1.45", "Hf 0.01 2.05 -0.01", "Hf -1.87 -1.14 -0.07", "Hf 1.88 -1.14 -0.08", "S 0.00 -0.06 -1.42"], "next_states_found": [{"higher_by_eV": {"HSE06": 0.08}, "net_spin_μB": 2, "structure": "One V lies 1.12 Å beyond the sheet's outer plane of atoms, in line with a site of S on the sheet's far side along the normal, with 3 S at 2.35 (×2) and 2.37 Å and 3 Hf at 3.32 and 3.46 (×2) Å."}, {"higher_by_eV": {"HSE06": 0.16}, "net_spin_μB": 4, "structure": "One V lies 1.27 Å beyond the sheet's outer plane of atoms, in line with a site of Hf along the normal, with 3 S at 2.37 Å and 1 Hf at 3.05 Å. The sheet bends by 0.2 Å across the cell."}]}, {"charge": 0, "method": "HSE06", "net_spin_μB": 3, "structure": "One V lies 0.94 Å beyond the sheet's outer plane of atoms, in line with a site of S on the sheet's far side along the normal, with 3 S at 2.33 and 2.36 (×2) Å and 3 Hf at 3.13, 3.17 and 3.27 Å.", "largest_moments_μB": ["V 2.92", "Hf 0.14", "Hf -0.10", "S 0.10", "S 0.08", "Hf -0.06", "S 0.06"], "Bader_charges_e": ["V +1.08"], "one_electron_levels_in_the_gap_eV": {"HSE06": ["0.10: up, filled, 63% on V, 31% on S, 5% on Hf", "0.28: up, filled, 61% on V, 31% on S, 7% on Hf", "0.82: up, filled, 49% on V, 32% on S, 19% on Hf", "0.94: up, filled, 62% on V, 28% on S, 10% on Hf", "1.80: down, filled, 54% on Hf, 40% on S, 6% on V", "2.09: down, empty, 56% on Hf, 42% on S"], "r²SCAN+rVV10 with spin–orbit coupling": ["0.68 (×2): filled", "0.72: filled", "1.16 (×2): filled", "1.49: empty"]}, "nearest_atoms": ["V 0.00 0.00 2.37", "S 0.03 -2.16 1.49", "S 1.86 1.15 1.49", "S -1.85 1.18 1.49", "Hf -1.80 -1.00 0.01", "Hf 1.86 -1.02 0.01", "Hf 0.02 2.20 -0.05", "S 0.03 0.04 -1.41"], "next_states_found": [{"higher_by_eV": {"HSE06": 0.03}, "net_spin_μB": 5, "structure": "One V lies 0.84 Å beyond the sheet's outer plane of atoms, in line with a site of S on the sheet's far side along the normal, with 3 S at 2.34 Å and 3 Hf at 3.11 Å."}, {"higher_by_eV": {"HSE06": 0.04}, "net_spin_μB": 1, "structure": "One V lies 0.95 Å beyond the sheet's outer plane of atoms, in line with a site of S on the sheet's far side along the normal, with 3 S at 2.31 and 2.33 (×2) Å and 3 Hf at 3.17 (×2) and 3.34 Å. Its moments are opposed (a broken-symmetry state), so this isn't a true gap between multiplets."}]}, {"charge": -1, "method": "HSE06", "net_spin_μB": 0, "structure": "One V lies 0.83 Å beyond the sheet's outer plane of atoms, in line with a site of S on the sheet's far side along the normal, with 3 S at 2.30 Å and 3 Hf at 3.06 Å.", "largest_moments_μB": ["V 1.92", "Hf -0.25", "Hf -0.25", "Hf -0.25", "Hf -0.15", "Hf -0.14", "Hf -0.14"], "Bader_charges_e": ["V +1.10"], "one_electron_levels_in_the_gap_eV": {"HSE06": ["0.08 (×2): up, filled, 54% on S, 38% on V, 8% on Hf", "1.46: down, filled, 48% on Hf, 39% on S, 13% on V", "1.50 (×2): down, filled, 48% on Hf, 37% on S, 15% on V"], "r²SCAN+rVV10 with spin–orbit coupling": ["0.64 (×2): filled", "0.81 (×4): filled"]}, "charge_correction_eV": 0.35, "nearest_atoms": ["V 0.00 0.00 2.26", "S 0.00 -2.18 1.52", "S -1.88 1.09 1.52", "S 1.88 1.09 1.52", "Hf 0.00 2.06 0.00", "Hf 1.79 -1.03 0.00", "Hf -1.79 -1.03 0.00", "S 0.00 0.00 -1.48"], "next_states_found": [{"higher_by_eV": {"HSE06": 0.05}, "net_spin_μB": 2, "structure": "One V lies 0.87 Å beyond the sheet's outer plane of atoms, in line with a site of S on the sheet's far side along the normal, with 3 S at 2.33 Å and 3 Hf at 3.09 and 3.11 (×2) Å. Its moments are opposed (a broken-symmetry state), so this isn't a true gap between multiplets."}, {"higher_by_eV": {"HSE06": 0.13}, "net_spin_μB": 4, "structure": "One V lies 0.84 Å beyond the sheet's outer plane of atoms, in line with a site of S on the sheet's far side along the normal, with 3 S at 2.34 Å and 3 Hf at 3.04 Å."}]}, {"charge": -2, "method": "HSE06", "net_spin_μB": 1, "structure": "One V lies 0.83 Å beyond the sheet's outer plane of atoms, in line with a site of S on the sheet's far side along the normal, with 3 S at 2.31 Å and 3 Hf at 3.02 and 3.05 (×2) Å.", "largest_moments_μB": ["V 2.50", "Hf -0.19", "Hf -0.19", "Hf -0.14", "Hf -0.11", "Hf -0.11", "Hf -0.10"], "Bader_charges_e": ["V +0.98"], "one_electron_levels_in_the_gap_eV": {"HSE06": ["0.27: up, filled, 63% on V, 27% on S, 9% on Hf", "0.41: up, filled, 60% on V, 30% on S, 11% on Hf", "0.93: up, filled, 49% on V, 30% on S, 22% on Hf", "1.10: up, filled, 60% on V, 27% on S, 14% on Hf", "1.60: down, filled, 51% on Hf, 39% on S, 10% on V", "1.72: down, filled, 53% on Hf, 38% on S, 9% on V", "1.75: down, filled, 53% on Hf, 38% on S, 9% on V"], "r²SCAN+rVV10 with spin–orbit coupling": ["0.35: filled", "0.49: filled", "0.82: filled", "1.17: filled", "1.22: filled", "1.29 (×2): filled"]}, "charge_correction_eV": 1.69, "nearest_atoms": ["V 0.00 0.00 2.28", "S 0.04 -2.18 1.53", "S -1.87 1.12 1.53", "S 1.90 1.09 1.53", "Hf -1.73 -1.00 0.02", "Hf 0.02 2.06 0.03", "Hf 1.80 -1.01 0.03", "S 0.03 0.02 -1.49"], "next_states_found": [{"higher_by_eV": {"HSE06": 0.13}, "net_spin_μB": 3, "structure": "One V lies 0.83 Å beyond the sheet's outer plane of atoms, in line with a site of S on the sheet's far side along the normal, with 3 S at 2.32 Å and 3 Hf at 3.03 Å."}]}], "lowest_neutral_shapes_of_the_search": [{"method": "r²SCAN+rVV10, roughly, in the small cell", "above_the_lowest_eV": 0.0, "net_spin_μB": 5, "structure": "One V lies 0.83 Å beyond the sheet's outer plane of atoms, in line with a site of S on the sheet's far side along the normal, with 3 S at 2.32 Å and 3 Hf at 3.11 Å."}, {"method": "r²SCAN+rVV10, roughly, in the small cell", "above_the_lowest_eV": 0.45, "net_spin_μB": 3, "structure": "One V lies 1.13 Å beyond the sheet's outer plane of atoms, in line with a site of Hf along the normal, with 3 S at 2.35 and 2.37 (×2) Å and 1 Hf at 2.77 Å."}], "run_times": ["r²SCAN+rVV10 single point in our DFT code (36 atoms): 14 s on 4 vCPUs (AMD EPYC).", "r²SCAN+rVV10 rough relaxations of the search, up to eight in turn, in our DFT code, 20 runs (37 atoms): 77 to 7,426 s each on 4 vCPUs (AMD EPYC 9755).", "relaxations with a learned potential, and not DFT (37 atoms): 2 s on one shared H100.", "r²SCAN+rVV10 single point in our DFT code, 7 runs (108 to 109 atoms): 43 to 331 s each on 16 vCPUs (AMD EPYC, AMD EPYC 9755).", "r²SCAN+rVV10 relaxation in our DFT code, 14 runs (109 atoms): 156 to 768 s each on 16 vCPUs (AMD EPYC 9755).", "HSE06 single point in our DFT code (108 atoms): 17 s on one H200.", "HSE06 relaxation in our DFT code, 19 runs (109 atoms): 16 to 63 s each on one H100.", "HSE06 search for a lower electronic state in our DFT code, 7 runs (109 atoms): 44 to 113 s each on one H100.", "r²SCAN+rVV10 search for a lower electronic state in our DFT code, 7 runs (109 atoms): 598 to 2,143 s each on 16 vCPUs (AMD EPYC 9755).", "screened hybrid single point in our DFT code (108 atoms): 38 s on one H200.", "screened hybrid single point with a search for a lower electronic state in our DFT code, 5 runs (109 atoms): 105 to 219 s each on one H100.", "rev-vdW-DF2 single point in our DFT code (108 atoms): 30 s on 16 vCPUs (AMD EPYC).", "rev-vdW-DF2 relaxation with a search for a lower electronic state in our DFT code, 5 runs (109 atoms): 94 to 574 s each on 16 vCPUs (AMD EPYC 9755, Intel Xeon 6975P-C).", "r²SCAN+rVV10 spin–orbit single point in our DFT code (108 atoms): 22 s on one H100.", "r²SCAN+rVV10 spin–orbit single point with a search for a lower electronic state in our DFT code, 5 runs (109 atoms): 22 to 180 s each on one H100."]}